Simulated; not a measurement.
{"formula": "C18H18FNO", "space_group": "P-1", "property": "Bader charges", "method": {"name": "r²SCAN+rVV10, with Bader's analysis of the density", "program": "our DFT code", "known_error": "In our tests on over 100 crystals, our DFT code's and VASP's mean charges of an element differed by 0.01 e in the median, and by about 0.3 e at most, in perchlorates, where our DFT code's match a calculation with all the electrons."}, "notes": ["Sites are numbered by element in the order of the structure's list, and are given only where an element's atoms differ by 0.05 e or more.", "A Bader charge is not an oxidation state: in a salt it's usually smaller, and in an alloy it also counts how the atoms share the space.", "Our own script averages the atoms' charges, and gives any maximum of the density on a bond between two like atoms of a non-metal or metalloid to those atoms.", "The remaining notes are on the crystal's structure and ground state.", "In a crystal of molecules, the gap in r²SCAN+rVV10 was typically 35 to 45% narrower than by G₀W₀ in our tests."], "values": {"mean_charges_e": {"C": 0.11, "H": 0.06, "O": -1.12, "N": -1.21, "F": -0.7}, "charges_of_unlike_sites_e": {"C1": -0.02, "C2": -0.01, "C3": 0.42, "C4": 0.4, "C5": -0.05, "C6": -0.03, "C7": 0.52, "C8": -0.04, "C9": 0.03, "C10": 0.43, "C11": 0.0, "C12": -0.06, "C13": -0.02, "C14": 0.49, "C15": -0.05, "C16": -0.07, "C17": 0.0, "C18": 0.02, "H1": 0.09, "H2": 0.06, "H3": 0.02, "H4": 0.41, "H5": 0.02, "H6": 0.05, "H7": 0.0, "H8": 0.05, "H9": 0.05, "H10": 0.01, "H11": 0.1, "H12": 0.0, "H13": 0.03, "H14": -0.01, "H15": 0.05, "H16": 0.03, "H17": 0.1, "H18": 0.01}, "mean_basin_volumes_Å3": {"C": 9.5, "H": 6.4, "O": 13.4, "N": 12.6, "F": 16.7}}, "structure": {"cell": {"a": 8.147, "b": 9.438, "c": 9.668, "alpha": 67.29, "beta": 80.05, "gamma": 79.12}, "sites": [["C", "2i", 0.0034, 0.0825, 0.1397], ["C", "2i", 0.0692, 0.2091, 0.0267], ["C", "2i", 0.1117, 0.9631, 0.2333], ["C", "2i", 0.1186, 0.1916, 0.6501], ["C", "2i", 0.1396, 0.326, 0.3645], ["C", "2i", 0.1755, 0.3153, 0.5045], ["C", "2i", 0.182, 0.9303, 0.845], ["C", "2i", 0.2009, 0.4385, 0.2325], ["C", "2i", 0.2408, 0.039, 0.6865], ["C", "2i", 0.24, 0.2147, 0.0065], ["C", "2i", 0.2557, 0.96, 0.573], ["C", "2i", 0.2734, 0.4192, 0.5097], ["C", "2i", 0.2847, 0.9731, 0.2085], ["C", "2i", 0.293, 0.7047, 0.7858], ["C", "2i", 0.3007, 0.5403, 0.238], ["C", "2i", 0.3375, 0.5291, 0.3775], ["C", "2i", 0.3501, 0.099, 0.0956], ["C", "2i", 0.3619, 0.8014, 0.6282], ["H", "2i", -0.0139, 0.3013, 0.9544], ["H", "2i", 0.0641, 0.2456, 0.3589], ["H", "2i", 0.118, 0.2344, 0.7412], ["H", "2i", 0.1327, 0.7431, 0.3848], ["H", "2i", 0.1303, 0.946, 0.5577], ["H", "2i", 0.1724, 0.4453, 0.1244], ["H", "2i", 0.168, 0.677, 0.7851], ["H", "2i", 0.2008, 0.9777, 0.9273], ["H", "2i", 0.2985, 0.4134, 0.6186], ["H", "2i", 0.31, 0.0329, 0.4626], ["H", "2i", 0.3477, 0.6275, 0.1347], ["H", "2i", 0.3649, 0.066, 0.6897], ["H", "2i", 0.3685, 0.881, 0.2804], ["H", "2i", 0.3635, 0.7393, 0.5528], ["H", "2i", 0.375, 0.5963, 0.8323], ["H", "2i", 0.4167, 0.6066, 0.3833], ["H", "2i", 0.4829, 0.1095, 0.0778], ["H", "2i", 0.4926, 0.8134, 0.6298], ["O", "2i", 0.2833, 0.783, 0.8879], ["N", "2i", 0.0486, 0.8404, 0.3524], ["F", "2i", 0.3027, 0.3382, 0.8942]], "relaxed_in": "r²SCAN+rVV10", "starting_structure": "a measured one from the Crystallography Open Database"}, "ground_state": {"method": "r²SCAN+rVV10", "program": "our DFT code", "energy_above_hull_meV_per_atom": 190, "magnetic_order": "none"}, "notes_on_the_results": {"notes": ["The remaining notes are on the crystal's structure and ground state.", "Its volume ends 7% smaller than in the measured structure from which it began. The calculation leaves out thermal and zero-point expansion."]}, "run_times": {"this_property": ["Our DFT code, r²SCAN+rVV10 single point with Bader charges (78 atoms, 64 k-points): 31 s on 16 vCPUs (AMD EPYC)."]}}